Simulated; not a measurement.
{"material": "Mn₅Ge₃ on Cd₂SeTe(001)", "family": "semiconductors under one contact", "design": {"semiconductor": "Cd2SeTe", "face": "(001)", "contact": "Mn5Ge3"}, "method": "Our DFT code. The contact is strained by up to 7% to fit the semiconductor's face, in up to eight orientations. For each, the learned potential PET-MAD searches where the two crystals end and how their outer atoms lie. Cells are ranked by its interface energy plus its energy for straining 1 nm of the contact. The lowest four, of those within 0.4 J/m² of the lowest, are relaxed in r²SCAN with PAW at 480 eV. Each alternates semiconductor and contact, with no vacuum and two interfaces, which are searched separately. Unless the face is polar, its barrier is the mean of the two. The electrostatic potential in the semiconductor's middle places the bulk's HSE06 band edges against r²SCAN's Fermi level, and the result is the mean over the cells. A cell's k-mesh is shifted to leave out the zone's centre and its other high-symmetry points, so that r²SCAN's narrow gap holds the Fermi level back less. VASP supplied the edges' small steps from the k-mesh to the true extrema, and the valence edge's rise by spin–orbit coupling.", "check_against_measurements": {"summary": "The calculated electron barriers were compared with 84 published values, for cleanly laid metals and a few silicides on 16 semiconductors, and their difference between two semiconductors under one contact was 0.42 eV off (root mean square), or 0.38 eV without two partly finished cases. Diamond, SiC, GaN and ZnO were then set aside, as their barriers had been 0.6 to 1.2 eV off in separate checks of changing the contact, and on the other eleven it was 0.30 eV off, against 0.58 eV for predicting none, with barriers that were 0.16 eV too low on average, and nearly 0.4 eV on ZnS, ZnTe and CdTe. The difference between two contacts on one III–V crystal was worse than predicting none, and so was that between two nitrides or other such compounds on Si or Ge. On Ge, counting a later comparison, six of the seven contacts that were calculated under 0.35 eV measure 0.49 to 0.60. The ordered alloys, InAs, GaSb, AlSb, AlP, BP, BAs, BeTe, CdSe, the polar faces of CdS, compound contacts on any of these but Si and Ge, hole barriers, interface energies and the effect of changing the face are unchecked.", "properties": {"electron barrier": {"bar": "missed, with an error in a change of 0.42 eV, against a bar of 0.40 and 1.50 for predicting no change, once two partly finished cases are counted", "least_change_taken_as_resolved": "0.45 eV"}}, "failed": {"a barrier's change between two contacts on one III–V crystal": "an error in a change of 0.22 eV, against a bar of 0.40 and 0.17 for predicting no change", "a barrier's change between two nitrides or other such compounds on Si or Ge": "an error in a change of 0.36 eV, against a bar of 0.40 and 0.26 for predicting no change"}}, "no_result": "1 of its 1 cells gave no result, as their electrons didn't reach self-consistency, their distances or energies were impossible, or their runs were lost.", "run_times": ["structure search with the learned potential PET-MAD (136 atoms): 1,046 s on 16 vCPUs (AMD EPYC)."]}